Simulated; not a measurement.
{"material": "amorphous SiO₂/largely crystalline HfO₂ with an oxide layer of W, at 3.6×10¹⁴ cations/cm²", "family": "thinner and thicker dipole layers between amorphous silica and largely crystalline hafnia", "design": {"dopant": "W", "codopant": null, "share": 50, "cations": 4}, "added_cations_1e14_per_cm2": {"W": 3.63}, "method": "Learned potentials made this structure. NEP89 quenched the two films, and PET-MAD relaxed them, and then, with every mass set to 25 u, melted the middle of the stack at 5000 K, held it at 3200 K for 4.5 ps, cooled it to 1400 K in 9 ps and then to 100 K, and relaxed it. r²SCAN at 500 eV (PAW, Γ point, dipole correction) then relaxed it for up to 12 steps, towards 0.12 eV/Å. Atoms tagged 0 stayed where the potentials put them, and those tagged 2 moved as one body. The undoped stacks' and crystalline oxides' values were calculated beforehand in the DFT code, with the same PAW files. A threshold shift is the vacuum step of a blank, which is the same stack with a layer of HfO₂, less this stack's. The blank's layer has as many cations as this one. What HSE06 adds to the blank is taken from a blank with eight. No cell was tested for whether bonds still join the silica to the hafnia.", "check_against_measurements": "At this dose the method failed its check. With La, Al and Y, mean shifts from the blank were 0.165 V off, where predicting no shift gives 0.166, though the three came out in the measured order. From the stack with no layer, which wasn't the check's zero, they were 0.05 V off. The measured values were interpolated or scaled from other doses, and the other elements and quantities are unchecked at this one. No measured shift was compared for W.", "limits": "There is no silicon channel, gate metal or fixed charge, and the layer was put at the interface by hand. The potentials have no explicit long-range electrostatics. PET-MAD's energies favour large dipoles more than r²SCAN's do, so it probably exaggerates differences between layers. The slab's free faces can set its gap. The melt's height is fixed by an assumed volume for each oxide, which the added thickness mostly repeats.", "note": "This is one small glass. Its step scatters from glass to glass by 0.6 to 1.2 V, depending on the layer, so only the mean of many is a prediction. A state's shares are as the DFT code divides it among the atoms, and another division would give other shares.", "zero_of_the_shifts": "The blank only adds HfO₂ to HfO₂, which should shift nothing, yet its vacuum step lies 0.21 ± 0.05 V from that of the stack with no layer, for an unknown cause. So the zero of these shifts is unsure by about that much, and those from the blank were mostly more negative than the measured ones. This layer's mean shift is negative from the blank and positive from the stack with no layer, so the calculation doesn't show which way it moves a threshold.", "threshold_shift_of_all_cells_V": {"mean": -0.189, "standard_error": 0.075, "cells": 126, "mean_from_the_stack_with_no_layer": 0.023}, "r2SCAN": {"vacuum_step_hafnia_less_silica_eV": -2.431, "slab_gap_eV": 3.131, "highest_filled_state_shares": {"Si": 0.0, "O": 0.95, "Hf": 0.04, "W": 0.0}, "lowest_empty_state_shares": {"Si": 0.01, "O": 0.39, "Hf": 0.06, "W": 0.54}, "threshold_shift_V": 0.216, "largest_force_left_eV_per_angstrom": 0.072, "dopants": {"W": {"effective_coordination_number": 4.67, "oxygen_bond_angstrom": 1.848, "share_of_its_oxygens_on_Si": 0.3, "share_of_its_oxygens_on_Hf": 0.55}}, "Si_O_Si_bridges": 41, "oxygens_on_one_Si": 14, "O_O_bonds": 0}, "structure_from_the_learned_potentials": {"cell_angstrom": [10.5, 10.5, 29.0], "elements": "Si O Si Si Si O O Si O O Si O O O O O Si O Si O O O O Si O Si Si O O O O Si O O O Si Si Si O O O Si Si Si Si O Si O O O O O O Si O O Si O O O O O O O O O Si O O Si O O Hf Hf O O O O Hf O Hf O O O O O O O Hf O O O O Hf Hf O O O Hf Hf O O Hf Hf O O O Hf O O O O O O O Hf Hf O Hf O O O O O O O O Hf O Hf O Hf Hf O O Hf O Hf O Hf O Hf Hf O W O W O O O O O W O O O O O O W", "tags": "0001010000011000011101010110001101000011101101101010110000110100111010112122212111221112112122221221222122112211222122111122111212112112212211111111111111111111", "positions_angstrom": [[4.517, 4.554, 6.35], [3.075, 4.313, 7.044], [4.161, 9.939, 6.367], [7.172, 8.967, 12.713], [8.043, 7.101, 6.433], [4.211, 0.626, 10.429], [4.951, 3.144, 5.694], [3.866, 0.668, 8.848], [1.1, 3.578, 8.71], [8.564, 9.489, 8.799], [5.426, 1.963, 6.711], [8.038, 0.269, 19.073], [2.268, 8.675, 15.398], [9.339, 2.092, 8.438], [1.422, 2.11, 6.603], [8.844, 5.83, 5.836], [1.598, 0.598, 7.184], [6.5, 10.391, 13.173], [3.368, 0.814, 11.818], [7.469, 9.017, 11.115], [9.036, 8.365, 6.495], [4.562, 4.262, 11.127], [6.899, 2.22, 7.276], [3.29, 6.332, 13.254], [2.257, 0.732, 8.662], [5.318, 5.688, 11.234], [8.59, 9.92, 10.361], [7.51, 6.721, 7.93], [4.508, 1.939, 8.065], [8.569, 0.456, 6.542], [8.605, 8.816, 13.443], [1.349, 8.372, 14.136], [5.689, 4.797, 7.457], [3.892, 3.657, 19.786], [2.621, 10.382, 6.148], [6.006, 6.187, 8.229], [9.541, 4.578, 6.552], [8.461, 1.982, 7.057], [4.302, 6.691, 12.027], [5.714, 6.224, 9.787], [0.824, 9.738, 13.436], [9.264, 9.726, 7.331], [4.117, 3.7, 12.61], [0.48, 4.708, 16.098], [1.624, 3.633, 7.157], [1.846, 0.438, 11.44], [0.441, 0.038, 12.093], [5.227, 0.574, 5.896], [6.692, 5.464, 12.07], [0.638, 4.596, 6.293], [2.985, 4.752, 13.176], [5.017, 7.252, 7.508], [6.79, 5.401, 15.124], [5.172, 10.436, 14.112], [9.304, 4.631, 8.185], [4.519, 5.859, 5.359], [5.155, 7.275, 5.882], [0.322, 10.137, 7.376], [3.962, 6.611, 14.759], [3.923, 10.424, 13.06], [6.736, 7.377, 5.498], [6.318, 7.764, 13.333], [4.384, 8.617, 5.461], [4.37, 9.854, 8.007], [2.014, 7.322, 13.107], [9.739, 3.289, 10.647], [8.96, 2.156, 11.546], [8.979, 3.137, 6.035], [10.055, 1.379, 12.544], [10.008, 3.449, 9.07], [3.36, 2.314, 12.365], [5.195, 1.301, 15.081], [3.724, 2.96, 22.121], [9.106, 2.074, 19.119], [8.968, 1.549, 21.635], [3.727, 1.588, 23.595], [1.977, 4.078, 21.818], [3.911, 7.808, 19.956], [0.226, 2.963, 22.116], [6.856, 8.686, 19.842], [5.835, 7.356, 15.227], [2.713, 5.959, 18.296], [5.473, 1.549, 21.635], [3.722, 6.848, 23.566], [8.426, 4.047, 18.724], [9.081, 2.278, 17.143], [0.03, 0.235, 18.846], [1.98, 9.334, 21.807], [5.844, 3.894, 19.232], [5.428, 3.671, 13.526], [7.225, 4.408, 23.639], [0.211, 2.948, 19.992], [3.722, 4.406, 23.641], [0.228, 8.218, 22.087], [5.473, 5.556, 23.204], [8.973, 4.075, 21.824], [8.438, 7.125, 18.608], [3.731, 9.644, 23.625], [8.978, 0.293, 23.212], [7.69, 4.273, 16.68], [5.473, 4.076, 21.829], [0.227, 4.408, 23.634], [7.228, 8.214, 22.091], [5.737, 7.066, 19.12], [0.224, 6.848, 23.559], [5.47, 6.803, 21.613], [2.015, 8.787, 18.065], [8.999, 5.672, 19.724], [5.482, 9.332, 21.81], [1.977, 6.808, 21.608], [9.444, 5.177, 16.441], [6.211, 2.739, 17.444], [7.222, 1.59, 23.596], [0.229, 9.645, 23.625], [0.227, 1.589, 23.586], [9.137, 9.028, 18.892], [3.729, 8.215, 22.088], [7.222, 6.848, 23.567], [6.272, 0.317, 19.981], [7.968, 3.13, 14.984], [6.075, 5.294, 17.823], [10.077, 9.702, 11.008], [8.969, 6.804, 21.609], [7.232, 9.645, 23.63], [7.093, 2.392, 20.042], [7.853, 2.886, 12.425], [0.805, 0.851, 16.29], [1.976, 5.556, 23.197], [0.57, 5.566, 19.658], [7.222, 2.962, 22.122], [3.383, 0.331, 16.885], [9.695, 2.02, 15.318], [8.975, 5.556, 23.2], [7.644, 8.035, 15.903], [6.846, 5.505, 20.107], [5.48, 0.294, 23.214], [1.981, 1.551, 21.633], [1.941, 7.282, 19.526], [8.977, 9.333, 21.808], [1.98, 0.294, 23.211], [4.91, 7.485, 17.235], [1.854, 3.939, 19.096], [2.913, 7.186, 16.548], [8.861, 5.227, 13.403], [4.699, 1.632, 16.828], [9.758, 9.0, 17.036], [1.596, 0.247, 17.754], [0.122, 8.205, 19.999], [1.52, 5.932, 15.875], [5.115, 0.75, 18.588], [0.372, 3.551, 14.948], [8.896, 0.152, 15.14], [7.368, 4.411, 13.481], [3.669, 2.988, 16.848], [2.137, 1.654, 18.658], [1.035, 3.876, 17.395], [10.455, 7.769, 14.768], [5.148, 9.244, 15.165], [8.273, 0.997, 10.64], [9.082, 8.866, 15.283]]}, "structure_after_r2SCAN": {"cell_angstrom": [10.5, 10.5, 29.0], "elements": "Si O Si Si Si O O Si O O Si O O O O O Si O Si O O O O Si O Si Si O O O O Si O O O Si Si Si O O O Si Si Si Si O Si O O O O O O Si O O Si O O O O O O O O O Si O O Si O O Hf Hf O O O O Hf O Hf O O O O O O O Hf O O O O Hf Hf O O O Hf Hf O O Hf Hf O O O Hf O O O O O O O Hf Hf O Hf O O O O O O O O Hf O Hf O Hf Hf O O Hf O Hf O Hf O Hf Hf O W O W O O O O O W O O O O O O W", "tags": "0001010000011000011101010110001101000011101101101010110000110100111010112122212111221112112122221221222122112211222122111122111212112112212211111111111111111111", "positions_angstrom": [[4.517, 4.554, 6.35], [3.075, 4.313, 7.044], [4.161, 9.939, 6.367], [7.198, 8.9, 12.697], [8.043, 7.101, 6.433], [4.212, 0.618, 10.428], [4.951, 3.144, 5.694], [3.866, 0.668, 8.848], [1.1, 3.578, 8.71], [8.564, 9.489, 8.799], [5.426, 1.963, 6.711], [8.064, 0.278, 19.015], [2.277, 8.639, 15.368], [9.339, 2.092, 8.438], [1.422, 2.11, 6.603], [8.844, 5.83, 5.836], [1.598, 0.598, 7.184], [6.517, 10.316, 13.158], [3.382, 0.765, 11.822], [7.496, 8.96, 11.105], [9.036, 8.365, 6.495], [4.556, 4.19, 11.132], [6.899, 2.22, 7.276], [3.294, 6.27, 13.251], [2.257, 0.732, 8.662], [5.315, 5.617, 11.217], [8.601, 9.882, 10.359], [7.51, 6.721, 7.93], [4.508, 1.939, 8.065], [8.569, 0.456, 6.542], [8.631, 8.764, 13.433], [1.344, 8.306, 14.122], [5.689, 4.797, 7.457], [3.932, 3.642, 19.754], [2.621, 10.382, 6.148], [6.006, 6.187, 8.229], [9.541, 4.578, 6.552], [8.461, 1.982, 7.057], [4.31, 6.614, 12.028], [5.694, 6.181, 9.782], [0.798, 9.673, 13.435], [9.264, 9.726, 7.331], [4.128, 3.647, 12.627], [0.526, 4.679, 16.043], [1.624, 3.633, 7.157], [1.853, 0.406, 11.462], [0.446, -0.006, 12.094], [5.227, 0.574, 5.896], [6.714, 5.401, 12.019], [0.638, 4.596, 6.293], [2.988, 4.691, 13.191], [5.017, 7.252, 7.508], [6.853, 5.376, 15.078], [5.183, 10.355, 14.082], [9.304, 4.631, 8.185], [4.519, 5.859, 5.359], [5.155, 7.275, 5.882], [0.322, 10.137, 7.376], [3.991, 6.565, 14.737], [3.936, 10.331, 13.032], [6.736, 7.377, 5.498], [6.358, 7.687, 13.313], [4.384, 8.617, 5.461], [4.37, 9.854, 8.007], [2.017, 7.256, 13.098], [9.742, 3.259, 10.649], [8.971, 2.115, 11.53], [8.979, 3.137, 6.035], [10.058, 1.337, 12.547], [10.008, 3.449, 9.07], [3.399, 2.244, 12.424], [5.229, 1.233, 15.027], [3.768, 3.004, 22.069], [9.151, 2.074, 19.05], [9.011, 1.593, 21.584], [3.77, 1.632, 23.544], [2.021, 4.122, 21.767], [3.948, 7.835, 19.912], [0.269, 3.008, 22.065], [6.889, 8.702, 19.812], [5.874, 7.292, 15.203], [2.742, 5.942, 18.279], [5.516, 1.594, 21.583], [3.766, 6.892, 23.515], [8.458, 4.047, 18.668], [9.13, 2.27, 17.082], [0.058, 0.245, 18.787], [2.023, 9.379, 21.755], [5.887, 3.877, 19.163], [5.446, 3.665, 13.534], [7.268, 4.452, 23.588], [0.232, 2.976, 19.947], [3.765, 4.45, 23.59], [0.271, 8.262, 22.036], [5.516, 5.6, 23.153], [9.017, 4.119, 21.773], [8.446, 7.125, 18.594], [3.774, 9.688, 23.574], [9.021, 0.338, 23.161], [7.745, 4.256, 16.626], [5.516, 4.12, 21.778], [0.27, 4.452, 23.582], [7.271, 8.259, 22.04], [5.789, 7.066, 19.083], [0.267, 6.892, 23.507], [5.514, 6.847, 21.561], [2.048, 8.78, 18.024], [9.028, 5.662, 19.688], [5.525, 9.377, 21.758], [2.02, 6.852, 21.557], [9.495, 5.16, 16.385], [6.256, 2.712, 17.386], [7.265, 1.634, 23.545], [0.272, 9.69, 23.574], [0.27, 1.633, 23.535], [9.168, 9.034, 18.855], [3.772, 8.26, 22.037], [7.265, 6.892, 23.516], [6.306, 0.347, 19.93], [8.008, 3.104, 14.944], [6.112, 5.278, 17.769], [10.09, 9.668, 11.003], [9.012, 6.848, 21.558], [7.275, 9.689, 23.579], [7.143, 2.4, 19.992], [7.847, 2.828, 12.404], [0.842, 0.846, 16.242], [2.02, 5.6, 23.146], [0.59, 5.59, 19.627], [7.266, 3.006, 22.07], [3.426, 0.318, 16.857], [9.719, 1.988, 15.25], [9.018, 5.6, 23.148], [7.649, 8.032, 15.896], [6.868, 5.486, 20.068], [5.523, 0.338, 23.162], [2.024, 1.596, 21.582], [1.975, 7.298, 19.478], [9.02, 9.377, 21.756], [2.024, 0.338, 23.16], [4.95, 7.456, 17.214], [1.887, 3.95, 19.055], [2.95, 7.159, 16.513], [8.902, 5.167, 13.328], [4.739, 1.618, 16.763], [9.808, 8.948, 17.017], [1.633, 0.252, 17.704], [0.162, 8.242, 19.955], [1.573, 5.897, 15.828], [5.141, 0.771, 18.553], [0.416, 3.511, 14.912], [8.904, 0.111, 15.156], [7.399, 4.37, 13.433], [3.718, 2.977, 16.73], [2.157, 1.668, 18.603], [1.075, 3.877, 17.361], [10.463, 7.693, 14.764], [5.149, 9.168, 15.139], [8.28, 0.955, 10.642], [9.105, 8.826, 15.266]]}, "run_times": ["melt and quench of 2 cells with the learned potential PET-MAD, 64 runs (160 atoms): 2,167 to 4,503 s each on 4 vCPUs (AMD EPYC, Intel Xeon).", "r²SCAN relaxation, 128 runs (160 atoms): 120 to 863 s each on 16 vCPUs (AMD EPYC, Intel Xeon).", "HSE06 single point, 4 runs (160 atoms): 440 to 1,287 s each on 16 vCPUs (AMD EPYC, Intel Xeon)."]}